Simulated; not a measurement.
{"formula": "Hf3FeC", "space_group": "Cmcm", "property": "plasma frequency and Fermi velocity", "method": {"name": "r²SCAN", "program": "The DFT code and BoltzTraP2 26.3.1", "known_error": "In our tests on 28 metals, its plasma frequencies missed the measured ones by 13% in the median and were mostly too high, most of all in the magnets Fe and FeSn, at 1.7 and 2.6 times the measured."}, "notes": ["BoltzTraP2 interpolated the bands from 551 irreducible k-points. The sums over the Fermi surface are at 300 K, without spin–orbit coupling. The plasma frequency is Drude's, unscreened. All electrons are taken to have one mean free path λ, which isn't calculated. Correlations that make electrons heavier are left out.", "These are the figures of the magnetic order that is given, and can change much with that order.", "The remaining notes are on the crystal's structure and ground state.", "r²SCAN puts the magnetic metals Cr, Fe and Co too low in energy beside many of their compounds, so one that has been made can seem unstable, most of all where that element is among its competing phases.", "r²SCAN can give a metal moments that are too large, or that the real one lacks, and can choose the wrong order."], "values": {"plasma_frequency_eV": 2.25, "rms_fermi_velocity_1e5_m_per_s": 2.27, "resistivity_times_mean_free_path_1e-16_ohm_m2": 23.4, "lowest_plasma_frequency_eV": 1.29, "highest_plasma_frequency_eV": 3.12, "resistivity_times_mean_free_path_along_best_axis_1e-16_ohm_m2": 12.9, "resistivity_times_mean_free_path_along_worst_axis_1e-16_ohm_m2": 60.3}, "structure": {"cell": {"a": 3.277, "b": 11.444, "c": 8.752}, "sites": [["Hf", "4c", 0, 0.0588, 0.25], ["Hf", "8f", 0, 0.3686, 0.0574], ["Fe", "4c", 0, 0.7422, 0.25], ["C", "4a", 0, 0, 0]], "relaxed_in": "r²SCAN", "starting_structure": "a calculated one from the Open Quantum Materials Database"}, "ground_state": {"method": "r²SCAN", "program": "dft", "energy_above_hull_meV_per_atom": 112, "magnetic_order": "antiferromagnetic"}, "notes_on_the_results": {"notes": ["The plasma frequency is 3.12 eV along a, 1.95 along b and 1.29 along c, with a root mean square of 2.25. On their own k-mesh, these sums have 0.62 states per eV and atom at the Fermi level.", "The resistivity times λ is 12.9 × 10⁻¹⁶ Ω m² along a, 29.5 along b and 60.3 along c, with a harmonic mean of 23.4."]}, "run_times": {"this_property": ["r²SCAN single point with band energies, 5 runs (10 atoms, 600 k-points, spin-polarised): from 46 s (bands at 88 k-points) to 2.1 min (bands at 551 k-points) on 16 vCPUs (Intel Xeon), summing to 7.2 min.", "BoltzTraP2, band interpolation and Boltzmann transport, 3 runs (10 atoms): from 4 s (12 bands, 88 irreducible k-points) to 6 s (14 bands, 551 irreducible k-points) on 4 vCPUs (AMD EPYC), summing to 14 s.", "Together these used 1.9 vCPU-hours."]}}